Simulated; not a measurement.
{"formula": "ScTi2", "space_group": "P-62m", "property": "a calculation that gave no result", "of": {"calculation": "magnetocrystalline anisotropy", "settings": {"functional": "r2SCAN", "self-consistent": false}}, "method": {"name": "magnetocrystalline anisotropy, for the crystal as relaxed in r²SCAN", "program": "dft"}, "notes": ["The remaining notes are on the crystal's structure and ground state.", "r²SCAN can give a metal moments that are too large, or that the real one lacks, and can choose the wrong order."], "caution": "The crystal's structure or ground state is in some doubt; see the notes after the results.", "structure": {"cell": {"a": 5.312, "c": 4.822}, "sites": [["Sc", "2c", "1/3", "2/3", 0], ["Ti", "1a", 0, 0, 0], ["Ti", "3g", 0.3133, 0, 0.5]], "relaxed_in": "r²SCAN", "starting_structure": "a calculated one from the Open Quantum Materials Database"}, "ground_state": {"method": "r²SCAN", "program": "dft", "energy_above_hull_meV_per_atom": 81, "magnetic_order": "ferrimagnetic"}, "notes_on_the_results": {"notes": ["The anisotropy is not settled, since the spins' response to spin–orbit coupling could not be solved.", "The remaining notes are on the crystal's structure and ground state.", "Another structure of this formula, one from OQMD in space group Cmcm, lies 23 meV per atom below the crystal."]}, "run_times": {"this_calculation": ["r²SCAN single point with force-theorem magnetic anisotropy, stopped by an error (12 atoms, 192 k-points, spin-polarised): 4.9 min on 16 vCPUs (Intel Xeon)."]}}